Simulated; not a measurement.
{"formula": "Mn4Co5Ga", "space_group": "P4/mmm", "property": "relaxed structure and formation energy", "method": {"name": "r²SCAN", "program": "dft", "known_error": "On magnetic metals in our tests, it missed measured formation enthalpies by 0.08 eV per atom and volumes by 2% on average. Its competing phases and elements may have used one too. Put on one zero, their energies agreed within 0.13 meV per atom in nine of ten, but about one magnetic run in fifty ended in another state."}, "notes": ["A learned potential took the relaxation's first steps, and DFT finished it. No distortion of lower symmetry was looked for, except any that an order of spins or orbitals brings, so the crystal may be unstable against one.", "The hull is built from a list of measured and predicted phases of these elements, in the same method. Most of those were relaxed by a learned potential and then loosely by DFT, which in a few left the potential's cell as it was.", "In our tests the cohesive energies of 22 transition metals missed by 0.4 eV per atom on average, and a compound carries its elements' errors in proportion.", "The states at the Fermi level are averaged over about 0.1 eV.", "A label such as Mn1 counts that element's sites, in the structure's order.", "The formation energy is relative to antiferromagnetic δ-Mn (lower in r²SCAN than its usual form), ferromagnetic fcc Co (lower in r²SCAN than its usual form) and α-Ga.", "Our list of phases has no other structure of this formula, so none was compared.", "r²SCAN puts the magnetic metals Cr, Fe and Co too low in energy beside many of their compounds, so one that has been made can seem unstable, most of all where that element is among its competing phases. In our tests, the formation energies of CoSb, Co₂P, Zr₂Co, HfCo₂, FeGe, FeSi and Cr₃Si lay about 0.1 to 0.2 eV per atom above measured ones, but those of Pt's alloys with Cr or Fe (CrPt₃, FePt, FePt₃ and Fe₃Pt) lay about as far below.", "r²SCAN can give a metal moments that are too large, or that the real one lacks, and can choose the wrong order.", "r²SCAN's large moments on Mn made several metals' volumes over 5% too large in our tests."], "structure": {"cell": {"a": 2.862, "c": 14.148}, "sites": [["Mn", "2g", 0, 0, 0.0998], ["Mn", "2g", 0, 0, 0.2993], ["Co", "1c", 0.5, 0.5, 0], ["Co", "2h", 0.5, 0.5, 0.1993], ["Co", "2h", 0.5, 0.5, 0.4002], ["Ga", "1b", 0, 0, 0.5]], "relaxed_in": "r²SCAN", "before_relaxation": {"source": "a calculated one from the Alexandria database", "space_group": "P4/mmm", "cell": {"a": 2.865, "c": 14.207}, "sites": [["Mn", "2g", 0, 0, 0.0999], ["Mn", "2g", 0, 0, 0.2998], ["Co", "1c", 0.5, 0.5, 0], ["Co", "2h", 0.5, 0.5, 0.1998], ["Co", "2h", 0.5, 0.5, 0.3964], ["Ga", "1b", 0, 0, 0.5]]}}, "values": {"formation_energy_eV_per_atom": -0.143, "energy_above_hull_meV_per_atom": 60, "cohesive_energy_eV_per_atom": 4.08, "band_gap_eV": 0.0, "states_at_fermi_level_per_eV_per_atom": 0.63, "unenhanced_sommerfeld_coefficient_mJ_per_K2_per_mol_of_atoms": 1.49, "density_g_per_cm3": 8.37, "volume_Å3_per_atom": 11.59, "magnetic_order": "antiferromagnetic", "kind_of_order_is_decided_in_this_method": true, "net_moment_μB_per_formula_unit": 0.0, "dimensions_of_bonding": 3, "is_polar": false, "nearest_neighbours_Å": {"Co–Ga": 2.47, "Mn–Co": 2.47}, "neighbours": {"Mn1": "8 Co at 2.47 Å and 6 Mn (2 at 2.82 and 4 at 2.86 Å)", "Mn2": "8 Co (4 at 2.47 and 4 at 2.48 Å), 5 Mn (1 at 2.82 and 4 at 2.86 Å) and 1 Ga at 2.84 Å", "Co1": "8 Mn at 2.47 Å and 6 Co (2 at 2.82 and 4 at 2.86 Å)", "Co2": "8 Mn at 2.47 Å and 6 Co (1 at 2.82, 1 at 2.84 and 4 at 2.86 Å)", "Co3": "4 Ga at 2.47 Å, 4 Mn at 2.48 Å and 6 Co (1 at 2.83, 1 at 2.84 and 4 at 2.86 Å)", "Ga": "8 Co at 2.47 Å, 2 Mn at 2.84 Å and 4 Ga at 2.86 Å"}, "lowest_mixture_of_other_formulas": [{"formula": "Mn4Co11Ga5", "space_group": "R-3m", "share_of_atoms": 0.4, "formation_energy_eV_per_atom": -0.213, "structure_is_by_analogy": true}, {"formula": "Mn2Co", "space_group": "I4/mmm", "share_of_atoms": 0.36, "formation_energy_eV_per_atom": -0.227, "structure_is_from": "our own calculations"}, {"formula": "MnCo2", "space_group": "Cmmm", "share_of_atoms": 0.24, "formation_energy_eV_per_atom": -0.151, "structure_is_from": "our own calculations"}], "energy_above_that_mixture_meV_per_atom": 60}, "notes_on_the_results": {"notes": ["The relaxed crystal is itself among the listed phases, one from Alexandria."]}, "run_times": {"relaxation_and_ground_state": ["The learned potential PET-OMat, first guess at the structure, which DFT may not use (10 atoms): 8 s on 4 vCPUs (AMD EPYC).", "r²SCAN single point, 6 runs (10 atoms, spin-polarised): from 11 s (72 k-points) to 32 s (784 k-points) on 4 vCPUs, summing to 2.3 min.", "r²SCAN single point, 17 runs (spin-polarised): from 10 s (20 atoms, 196 k-points, light settings) to 35 s (20 atoms, 200 k-points, light settings) on 16 vCPUs, summing to 5.3 min.", "r²SCAN relaxation, 3 runs (spin-polarised): from 16 s (10 atoms, 324 k-points, 5 steps) to 22 s (20 atoms, 160 k-points, 4 steps) on 16 vCPUs (AMD EPYC), summing to 60 s.", "r²SCAN single point, with its SCF unconverged, 10 runs (10 atoms, 392 k-points, spin-polarised, light settings): 3.7 to 4.6 min each on 4 vCPUs, summing to 42 min.", "r²SCAN single point, 22 runs (spin-polarised, light settings): from 24 s to 4.4 min (both of those: 20 atoms, 196 k-points) on 16 vCPUs, summing to 52 min.", "r²SCAN single point (10 atoms, 392 k-points, spin-polarised, light settings): 2.7 min on 4 vCPUs (AMD EPYC).", "r²SCAN relaxation, with its SCF unconverged (20 atoms, 243 k-points, spin-polarised): 1.7 min on 16 vCPUs (AMD EPYC).", "r²SCAN relaxation (20 atoms, 243 k-points, spin-polarised, 10 steps): 19 min on 16 vCPUs (AMD EPYC).", "r²SCAN single point with band energies (20 atoms, 392 k-points, bands at 126 k-points, spin-polarised): 41 s on 16 vCPUs (AMD EPYC).", "Together these used 24 vCPU-hours."]}}